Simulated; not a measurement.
{"formula": "LaPd7As2", "space_group": "I4/mmm", "property": "Bader charges", "method": {"name": "r²SCAN, with Bader's analysis of the density", "program": "our DFT code", "known_error": "In our tests on over 100 crystals, our DFT code's and VASP's mean charges of an element differed by 0.01 e in the median, and by about 0.3 e at most, in perchlorates, where our DFT code's match a calculation with all the electrons."}, "notes": ["Sites are numbered by element in the order of the structure's list, and are given only where an element's atoms differ by 0.05 e or more.", "A Bader charge is not an oxidation state: in a salt it's usually smaller, and in an alloy it also counts how the atoms share the space.", "Our own script averages the atoms' charges, and gives any maximum of the density on a bond between two like atoms of a non-metal or metalloid to those atoms.", "Electrons between the atoms, as in an electride, count as an atom's unless the density has a maximum there."], "structure": {"cell": {"a": 4.172, "c": 20.208}, "sites": [["La", "2a", 0, 0, 0], ["Pd", "2b", 0, 0, 0.5], ["Pd", "4d", 0, 0.5, 0.25], ["Pd", "8g", 0, 0.5, 0.1073], ["As", "4e", 0, 0, 0.3236]], "relaxed_in": "r²SCAN", "starting_structure": "a calculated one from the Alexandria database"}, "values": {"mean_charges_e": {"La": 1.5, "Pd": -0.25, "As": 0.11}, "charges_of_unlike_sites_e": {"Pd1": -0.51, "Pd2": -0.02, "Pd3": -0.29}, "mean_basin_volumes_Å3": {"La": 18.2, "Pd": 18.2, "As": 15.1}}, "ground_state": {"method": "r²SCAN", "program": "our DFT code", "energy_above_hull_meV_per_atom": 76, "magnetic_order": "none"}, "run_times": {"this_property": ["Our DFT code, r²SCAN single point with Bader charges (10 atoms, 576 k-points): 39 s on 4 vCPUs (Intel Xeon)."]}}